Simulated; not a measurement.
{"formula": "BaAl2Ti2O8", "space_group": "P-3", "property": "Seebeck coefficient against doping and temperature", "of": {"carriers": "electrons"}, "method": {"name": "Boltzmann equation at a constant relaxation time, on HSE06's bands with spin–orbit coupling", "program": "The DFT code and BoltzTraP2 26.3.1", "known_error": "In our only tests with gaps over 1 eV in r²SCAN, on three oxides and TiCoSb, whose gaps reach 2.2 eV, it fell short of all 14 measured coefficients, typically by a third. Our tests had bands that were fitted to HSE06's levels at fewer k-points."}, "notes": ["Each mass is that of one parabolic band with as many electrons and the same conductivity or Seebeck coefficient.", "The values without an axis are for grains of all orientations side by side.", "While one sign of carrier conducts, the coefficient depends on how the relaxation time changes with energy, and not on its length. The second set of values has scattering in proportion to the density of states, which in doped crystals missed measurements by more, nearly always falling short, and sometimes had the wrong sign.", "Doping only moves the Fermi level in the static crystal's bands, which is crude at 10²¹ per cm³. Phonon drag and polarons are left out, and whether the crystal can be so doped or so heated isn't calculated.", "The remaining notes are on the crystal's structure and ground state.", "In a wide-gap oxide of Ti, V, Nb, Ta, Mo or W, the gap in r²SCAN is typically 0 to 15% below the measured edge of absorption, by our tests."], "caution": "Some of these results are doubtful; see the notes after them.", "values": {"net_doping_per_cm3": [1e+18, 1e+19, 1e+20, 1e+21], "seebeck_coefficient_microvolt_per_K": {"300 K": [-801, -603, -405, -212], "600 K": [-853, -654, -456, -257], "900 K": [-876, -678, -479, -280]}, "seebeck_coefficient_with_scattering_by_density_of_states_microvolt_per_K": {"300 K": [-630, -432, -236, -63], "600 K": [-764, -566, -368, -181], "900 K": [-886, -688, -491, -306]}, "seebeck_coefficient_by_axis_microvolt_per_K": {"a": {"300 K": [-796, -598, -400, -205], "600 K": [-846, -647, -449, -250], "900 K": [-870, -671, -473, -273]}, "c": {"300 K": [-826, -628, -432, -244], "600 K": [-879, -680, -482, -283], "900 K": [-897, -698, -500, -300]}}, "conductivity_over_relaxation_time_1e18_per_ohm_m_s": {"300 K": [0.0047, 0.047, 0.46, 4.3], "600 K": [0.003, 0.03, 0.3, 2.9], "900 K": [0.0022, 0.022, 0.21, 2.1]}, "conductivity_over_relaxation_time_by_axis_1e18_per_ohm_m_s": {"a": {"300 K": [0.0058, 0.058, 0.58, 5.3], "600 K": [0.0036, 0.036, 0.35, 3.4], "900 K": [0.0025, 0.025, 0.24, 2.3]}, "c": {"300 K": [0.0024, 0.024, 0.24, 2.3], "600 K": [0.0019, 0.019, 0.19, 1.9], "900 K": [0.0015, 0.015, 0.15, 1.5]}}, "fermi_level_above_the_conduction_band_bottom_eV": {"300 K": [-0.17, -0.11, -0.05, 0.02], "600 K": [-0.41, -0.29, -0.17, -0.04], "900 K": [-0.66, -0.48, -0.3, -0.12]}, "conductivity_mass_in_electron_masses": {"300 K": [6.0, 6.0, 6.1, 6.6], "600 K": [9.4, 9.4, 9.4, 9.8], "900 K": [13, 13, 13, 14]}, "seebeck_mass_in_electron_masses": {"300 K": [11, 11, 11, 11], "600 K": [8.1, 8.1, 8.1, 7.7], "900 K": [6.4, 6.4, 6.4, 6.2]}, "highest_power_factor_over_relaxation_time_1e10_W_per_m_K2_s": {"300 K": 19, "600 K": 19, "900 K": 16}, "doping_at_that_power_factor_per_cm3": {"300 K": 1e+21, "600 K": 1e+21, "900 K": 1e+21}, "seebeck_coefficient_at_that_power_factor_microvolt_per_K": {"300 K": -212, "600 K": -257, "900 K": -280}, "gap_of_these_bands_eV": 6.57}, "structure": {"cell": {"a": 5.543, "c": 7.996}, "sites": [["Ba", "1a", 0, 0, 0], ["Al", "2d", "1/3", "2/3", 0.2791], ["Ti", "2d", "1/3", "2/3", 0.716], ["O", "2d", "1/3", "2/3", 0.4961], ["O", "6g", 0.0062, 0.4122, 0.2012]], "relaxed_in": "r²SCAN", "starting_structure": "a calculated one, made by putting other elements into a structure from the Materials Project or the Crystallography Open Database and relaxing it with the learned potential PET-OMat"}, "ground_state": {"method": "r²SCAN", "program": "dft", "energy_above_hull_meV_per_atom": 60, "magnetic_order": "none"}, "notes_on_the_results": {"notes": ["The electrons are so heavy that they may hop rather than move in bands, which the calculation assumes.", "HSE06's levels were calculated at every k-point. A rough fit to them, from r²SCAN's bands, served only to choose the first of those k-points.", "The bands have a gap of 6.57 eV, against a gap of 5.29 eV in r²SCAN with spin–orbit coupling.", "Within 0.3 eV of their bottom, the conduction bands have minima at Γ (one valley), at L (3 valleys, 0.03 eV higher), at a point near k = (0.67, −0.33, 0.48) (2 valleys, 0.06 eV higher), at L (3 valleys, 0.15 eV higher) and further off at other points. Here k is in the reciprocal axes of the conventional cell. Valleys with a barrier of under 15 meV between them count as one. Where two bands cross, the interpolation can make the crossing look like a valley.", "The sums count the calculated bands' states within 1.2 eV of the band edges, with BoltzTraP2's limit on the Fermi function's argument (fd._FD_XMAX) set to 60. For the second set, our script finds the mean squared velocity at each energy in bins of 0.005 meV, on up to eight randomly shifted k-meshes.", "BoltzTraP2 interpolated the bands from 171 k-points that symmetry leaves distinct, and misses further points near the edges by about 1 meV. As a check, the sums were repeated with those further points in the interpolation, with other random shifts. That changes the given tables of Seebeck coefficients and conductivities by 1% or less, with a coefficient's size taken as at least 86 μV/K and at most 500.", "The highest power factor is sought among the dopings of 10¹⁷ to 10²¹ per cm³ that give the coefficient the carriers' own sign, and leave the Fermi level within 0.5 eV of the gap. At 300, 600 and 900 K it is still rising at one of those limits."]}, "run_times": {"this_property": ["r²SCAN+SOC single point with band energies, 5 runs (13 atoms, 48 k-points): from 11 s (bands at 6 k-points) to 27 s (bands at 74 k-points) on 16 vCPUs, summing to 82 s.", "Gaussian-process model of a hybrid's correction to the bands, 4 runs: 2 to 4 s each on 4 vCPUs (AMD EPYC), summing to 10 s.", "HSE06+SOC single point with band energies, 3 runs (13 atoms, 18 k-points, light settings): from 66 s (bands at 20 k-points) to 3.5 min (bands at 26 k-points) on 16 vCPUs, summing to 7.8 min.", "HSE06+SOC single point with band energies, 3 runs (13 atoms, 18 k-points, light settings): from 60 s (bands at 3 k-points) to 27 min (bands at 204 k-points) on 16 vCPUs (Intel Xeon), summing to 29 min.", "BoltzTraP2, band interpolation and Boltzmann transport, 2 runs (13 atoms, 18 bands): 44 s (171 irreducible k-points) and 48 s (203 irreducible k-points) on 4 vCPUs (AMD EPYC).", "BoltzTraP2, band interpolation and search for valleys (13 atoms, 18 bands, 171 irreducible k-points): 5 s on 4 vCPUs (AMD EPYC).", "Together these used 10 vCPU-hours."]}}